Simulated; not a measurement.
{"formula": "YSc3(BO3)4", "space_group": "R32", "property": "Seebeck coefficient against doping and temperature", "of": {"carriers": "holes"}, "method": {"name": "Boltzmann equation at a constant relaxation time, on HSE06's bands with spin–orbit coupling, as our own script fitted them to its levels and r²SCAN's", "program": "The DFT code and BoltzTraP2 26.3.1", "known_error": "In our only tests with gaps over 1 eV in r²SCAN, on three oxides and TiCoSb, whose gaps reach 2.2 eV, it fell short of all 14 measured coefficients, typically by a third."}, "notes": ["BoltzTraP2 interpolated the bands from 85 k-points that symmetry leaves distinct, and misses further points near the edges by about 2 meV.", "Each mass is that of one parabolic band with as many holes and the same conductivity or Seebeck coefficient.", "The values without an axis are for grains of all orientations side by side.", "While one sign of carrier conducts, the coefficient depends on how the relaxation time changes with energy, and not on its length. The second set of values has scattering in proportion to the density of states, which in doped crystals missed measurements by more, nearly always falling short, and sometimes had the wrong sign.", "Doping only moves the Fermi level in the static crystal's bands, which is crude at 10²¹ per cm³. Phonon drag and polarons are left out, and whether the crystal can be so doped or so heated isn't calculated.", "The remaining notes are on the crystal's structure and ground state.", "The gap in r²SCAN is typically 20 to 30% too narrow, by our tests."], "caution": "Some of these results are doubtful; see the notes after them.", "structure": {"cell": {"a": 9.745, "c": 7.873}, "sites": [["Y", "3a", 0, 0, 0], ["Sc", "9d", 0.5451, 0, 0], ["B", "3b", 0, 0, 0.5], ["B", "9e", 0.4544, 0, 0.5], ["O", "9e", 0.5948, 0, 0.5], ["O", "9e", 0.8593, 0, 0.5], ["O", "18f", 0.0166, 0.2054, 0.1755]], "relaxed_in": "r²SCAN", "starting_structure": "a calculated one from the Alexandria database"}, "values": {"net_doping_per_cm3": [1e+18, 1e+19, 1e+20, 1e+21], "seebeck_coefficient_microvolt_per_K": {"300 K": [670, 472, 281, 124], "600 K": [768, 570, 373, 184], "900 K": [811, 613, 415, 220]}, "seebeck_coefficient_with_scattering_by_density_of_states_microvolt_per_K": {"300 K": [583, 386, 199, 74], "600 K": [702, 504, 309, 136], "900 K": [760, 561, 364, 176]}, "seebeck_coefficient_by_axis_microvolt_per_K": {"a": {"300 K": [683, 486, 296, 140], "600 K": [783, 585, 388, 196], "900 K": [821, 623, 425, 228]}, "c": {"300 K": [648, 450, 257, 89], "600 K": [731, 532, 335, 146], "900 K": [780, 582, 384, 192]}}, "conductivity_over_relaxation_time_1e18_per_ohm_m_s": {"300 K": [0.0067, 0.066, 0.65, 5.8], "600 K": [0.0055, 0.055, 0.54, 5.1], "900 K": [0.0046, 0.046, 0.46, 4.3]}, "conductivity_over_relaxation_time_by_axis_1e18_per_ohm_m_s": {"a": {"300 K": [0.0062, 0.062, 0.61, 6.0], "600 K": [0.0058, 0.058, 0.58, 5.7], "900 K": [0.0052, 0.052, 0.52, 5.0]}, "c": {"300 K": [0.0075, 0.075, 0.72, 5.2], "600 K": [0.0048, 0.048, 0.46, 3.8], "900 K": [0.0034, 0.034, 0.34, 2.9]}}, "fermi_level_below_the_valence_band_top_eV": {"300 K": [-0.13, -0.07, -0.01, 0.08], "600 K": [-0.33, -0.21, -0.09, 0.05], "900 K": [-0.56, -0.38, -0.2, 0.0]}, "conductivity_mass_in_electron_masses": {"300 K": [4.2, 4.2, 4.4, 4.9], "600 K": [5.2, 5.2, 5.2, 5.6], "900 K": [6.1, 6.1, 6.1, 6.5]}, "seebeck_mass_in_electron_masses": {"300 K": [3.9, 3.9, 4.1, 4.7], "600 K": [4.2, 4.2, 4.2, 4.2], "900 K": [3.9, 3.9, 3.9, 3.8]}, "highest_power_factor_over_relaxation_time_1e10_W_per_m_K2_s": {"300 K": 8.9, "600 K": 17, "900 K": 21}, "doping_at_that_power_factor_per_cm3": {"300 K": 9e+20, "600 K": 1e+21, "900 K": 1e+21}, "seebeck_coefficient_at_that_power_factor_microvolt_per_K": {"300 K": 129, "600 K": 184, "900 K": 220}, "gap_of_these_bands_eV": 6.57}, "ground_state": {"method": "r²SCAN", "program": "dft", "energy_above_hull_meV_per_atom": 18, "magnetic_order": "none"}, "notes_on_the_results": {"notes": ["The bands are r²SCAN's, corrected by a fit to HSE06's own levels at 36 k-points. Near the edges the fit misses a point that is left out of it by about 4 meV, on average.", "The bands have a gap of 6.57 eV, against a gap of 5.13 eV in r²SCAN with spin–orbit coupling.", "Within 0.3 eV of their top, the valence bands have maxima at Γ (one valley), at a point near k = (0, 0, 0.21) (2 valleys, 0.20 eV lower) and at Γ (one valley, in one spin–orbit branch, 0.24 eV lower). Here k is in the reciprocal axes of the conventional cell. Valleys with a barrier of under 15 meV between them count as one. Where the coupling parts the spins, a valley that is named for a point may lie beside it.", "The highest power factor is sought among the dopings of 10¹⁷ to 10²¹ per cm³ that give the coefficient the carriers' own sign, and leave the Fermi level within 0.5 eV of the gap. At 600 and 900 K it is still rising at one of those limits."]}, "run_times": {"this_property": ["r²SCAN+SOC single point with band energies, 4 runs (20 atoms, 54 k-points): from 17 s (bands at 6 k-points) to 45 s (bands at 54 k-points) on 16 vCPUs (Intel Xeon), summing to 2.1 min.", "Gaussian-process model of a hybrid's correction to the bands, 3 runs: 1 to 2 s each on 4 vCPUs (AMD EPYC), summing to 5 s.", "HSE06+SOC single point with band energies, 2 runs (20 atoms, 3×3×3 k-mesh, light settings): 7.3 min (bands at 12 k-points) and 9.7 min (bands at 18 k-points) on 16 vCPUs (Intel Xeon).", "BoltzTraP2, band interpolation and Boltzmann transport (20 atoms, 40 bands, 85 irreducible k-points): 11 s on 4 vCPUs (AMD EPYC).", "BoltzTraP2, band interpolation and search for valleys (20 atoms, 40 bands, 85 irreducible k-points): 3 s on 4 vCPUs (AMD EPYC).", "Together these used 5.1 vCPU-hours."]}}